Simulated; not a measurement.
{"formula": "EuAl2Te4", "space_group": "P4/nbm", "property": "Mössbauer parameters", "of": {"nucleus": "151Eu"}, "method": {"name": "r²SCAN+rVV10", "program": "dft", "known_error": "In our tests its isomer shifts missed 26 measured ones by 1.3 mm/s on average, of a range of 14."}, "notes": ["The parameters are for atoms at rest. Velocities are for the γ ray of 21.54 keV. The coupling is eQVzz, for the ground level's tabulated quadrupole moment Q of +903 mb (Stone, IAEA, INDC(NDS)-0833, 2021).", "The isomer shift is against EuF₃, from the density at the nucleus by a straight line that is fitted to the measured shifts of 26 sites. It spreads the shifts of Eu(II) about half as widely again as they are measured. For Eu(III) it has held only in oxides and a fluoride. Beside Cl and Br, r²SCAN left that ion partly divalent, and its shift 4 mm/s too low. We haven't compared this nucleus's calculated couplings with measured ones.", "Spin–orbit coupling is left out, which can move the gradients at and beside Eu and Te. In our tests it moved some heavy elements' by next to nothing, and Bi's in Bi₂Se₃ by over half.", "The gradients are those of the magnetic state, whose order, uneven filling of the orbitals or slight distortion can give a site a gradient or an asymmetry that the structure's symmetry forbids.", "The line was fitted to shifts from −13.6 to +0.8 mm/s, so one outside that range may be further off.", "The remaining notes are on the crystal's structure and ground state.", "r²SCAN can make the volume of a compound of divalent Eu 5% too small.", "r²SCAN puts europium's filled 4f states too high, so the real gap may be much wider than r²SCAN's.", "The ground state's two gaps alone don't show whether spin–orbit coupling has inverted the bands.", "With spin–orbit coupling a gap in r²SCAN+rVV10 is usually too narrow, unless the bands are inverted, so it needn't be nearer the real one than the gap without.", "r²SCAN+rVV10 can choose the wrong magnetic order, or give one to a crystal that really has none."], "caution": "The crystal's structure or ground state is in some doubt; see the notes after the results.", "values": {"sites": {"Eu": {"isomer_shift_mm_per_s": -14.0, "quadrupole_coupling_mm_per_s": 5.13, "Vzz_1e21_V_per_m2": 4.08, "asymmetry": 0, "Vzz_axis": "along c"}}}, "structure": {"origin_choice": 2, "cell": {"a": 8.188, "c": 6.713}, "sites": [["Eu", "2a", 0.25, 0.25, 0], ["Al", "2c", 0.75, 0.25, 0], ["Al", "2d", 0.75, 0.25, 0.5], ["Te", "8m", 0.0748, 0.9252, 0.2488]], "relaxed_in": "r²SCAN+rVV10", "starting_structure": "a guess, made by putting other elements into another crystal's structure, and relaxing or resizing it with learned potentials"}, "ground_state": {"method": "r²SCAN+rVV10", "program": "dft", "energy_above_hull_meV_per_atom": 0, "magnetic_order": "ferromagnetic", "kind_of_order_is_decided_in_this_method": false}, "notes_on_the_results": {"notes": ["No hyperfine field is given, since in our tests at Eu and Gd its contact part was 3 to 8 times the whole measured field.", "The remaining notes are on the crystal's structure and ground state.", "The magnetic order is undecided, since the lowest states are too close to rank with confidence.", "The gap depends on the order: in r²SCAN+rVV10 and on the same k-points, another state, with opposed spins and no net moment, has a gap that is 0.06 eV wider."]}, "run_times": {"this_property": ["r²SCAN+rVV10 single point with electric field gradients (14 atoms, 96 k-points, spin-polarised): 41 s on 16 vCPUs (Intel Xeon)."]}}